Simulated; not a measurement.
{"material": "A free film of monoclinic (P2₁/c) HfO2 with (-101) faces, 8 layers of cations thick, at its crystal's own lattice, with 1 × (HCl taken up) on each face of the cell", "series": ["A free film of monoclinic (P2₁/c) HfO2 with (-101) faces, 8 layers of cations thick, at its crystal's own lattice, with both faces ended alike. What changes is the ending.", "A free film of HfO2 with faces that come from the fluorite cube's {110}, 8 layers of cations thick, at its crystal's own lattice, with 1 × (HCl taken up) on each face of the cell. What changes is the phase and its face.", "A free film of a compound in the phase monoclinic (P2₁/c) with (-101) faces, 8 layers of cations thick, at its crystal's own lattice, with 1 × (HCl taken up) on each face of the cell. What changes is the compound.", "A free film of monoclinic (P2₁/c) HfO2 with (-101) faces, 8 layers of cations thick, at its crystal's own lattice, with n × (HCl taken up) on each face of the cell. What changes is the number n."], "method": "Plane-wave PAW DFT in VASP 6.6.1, with static nuclei and a 600 eV cutoff, on a neutral periodic film of Hf16O32Cl2H2 with 14 Å of vacuum and a dipole correction. It was cut from the crystal's r²SCAN+rVV10 structure (indexed on a cell of 5.087, 5.183 and 5.249 Å at 90.0°, 99.3° and 90.0°), with a face of 5.183 × 6.693 Å at 90.0°. Energies are on a 2×1 k-mesh that is shifted off Γ. Levels are on a 2×2 one with Γ, which can miss a band's edge, and so are HSE06's energies, as differences from r²SCAN+rVV10's. One-shot HSE06 is HSE06's energy and levels on r²SCAN+rVV10's orbitals, without self-consistency. There is no vibrational energy, substrate or electrode. The learned potential PET-MAD, with an electrostatic term of ours, relaxed 580 arrangements of a face on 2 cuts of the crystal, with the inside held, and then 28 whole films. With its steps, r²SCAN+rVV10 relaxed 1 structure. No larger cell was searched, and no other phase unless the film fell into it. Every atom was free, with no symmetry. The other functionals' values are single points on that structure and on its crystal's. By our own marks, a film keeps its phase if at most a twentieth of its middle layers' bonds break, as few are new, and as vectors they lie within 0.42 Å of the crystal's on average. A bond that moves by over 1.2 Å counts as broken.", "known_errors": ["We have no measured energy for this sort of ending.", "The crystals' ionisation energies in HSE06, one-shot or self-consistent, against 9 from photoemission on oxides and GaN: 7% off on average (our mark is 10%), and 3 are too large in size; the changes between them are 71% off (mark 50%), and 24 of 27 go the right way. This missed our marks.", "A search with twice the effort, from another seed, found a lower form, by over 0.02 J/m², in 3 of 34 films with an ending or moved ions that keep their phase. The largest gain was 0.09 J/m², or 8% of their mean surface energy.", "The records give the forms so found, but a film with no such start may have missed as much.", "With hydrogen on the faces, the levels depend on which of several nearly tied arrangements is lowest. In 33 of our first 94 watered films with several forms, those within 0.1 eV of each other differed by over 0.5 eV in the vacuum's step, and by up to 1.9 eV, or 30% of an ionisation energy.", "In PBEsol, Quantum ESPRESSO's energies for each area differ from VASP's by 1.1% on average, in 82 of our bare films.", "On average over the 348 of our bare HfO2 films that had both, one-shot HSE06 differs from self-consistent HSE06 by 0.3% in the energy for each area, +0.05 eV (+0.6%) in the ionisation energy and +0.13 eV (+2.5%) in the gap.", "Another code, our DFT code, with its own PAW files, puts the polar, antipolar and tetragonal crystals' r²SCAN+rVV10 energies over the monoclinic's within 2.1 meV per cation of VASP's, and within 3.5%."], "thickness_at_the_crystal's_density_nm": 1.57, "r²SCAN+rVV10_phase": "Of the 78 bonds that its middle has as cut, it has broken 0, and it has made 0 new. As vectors they lie 0.06 Å from the crystal's. The coordination there is 6.7. So it keeps its phase.", "energies": {"about": "The film's energy over that of its crystal and the gases, for the area of its two faces, so it's their mean. The cell takes up 2 HCl, as free molecules at 0 K.", "surface_energy_J_per_m2": {"r²SCAN+rVV10": 0.716, "r²SCAN": 0.521, "PBEsol": 0.485, "LDA": 0.607, "one-shot HSE06": 0.404, "spread_as_percent_of_the_main_value": 44}, "the_compound's_usual_phase": "monoclinic (P2₁/c)", "the_film's_energy_over_that_phase's_crystal_and_the_gases_meV_per_cation": {"r²SCAN+rVV10": 193.8, "r²SCAN": 141.1, "PBEsol": 131.4, "LDA": 164.4, "one-shot HSE06": 109.2}, "coverage": "2.88 × (HCl taken up) per nm²", "energy_of_the_change_from_the_bare_film_eV": {"for": "each (HCl taken up)", "r²SCAN+rVV10": -2.455, "r²SCAN": -2.369, "PBEsol": -2.187, "LDA": -2.395, "one-shot HSE06": -2.315, "methods_agree_on_the_sign": "yes"}}, "r²SCAN+rVV10_stress": {"about": "The film's stress beyond its crystal's, as the mean of its two faces. It's positive where a face would shrink, and x is along the cell's first axis.", "surface_stress_N_per_m": {"xx": 0.54, "yy": 2.64, "xy": 0.01}}, "levels_eV": {"the_top's_vacuum_over_the_bottom's": {"r²SCAN+rVV10": -0.01, "r²SCAN": -0.01, "PBEsol": -0.01, "LDA": -0.01}, "about_the_edges": "Against the vacuum beside each face. The film's own edges are its last filled and first empty levels, wherever in the film they lie. The crystal's edges are those of the bulk, placed by the mean potential at the middle layers' cations, so they leave out surface states and confinement.", "the_film's_own_edges": {"r²SCAN+rVV10": {"top": {"ionisation_energy": 8.03, "electron_affinity": 3.46}, "bottom": {"ionisation_energy": 8.03, "electron_affinity": 3.46}, "gap": 4.57}, "one-shot HSE06": {"top": {"ionisation_energy": 8.73, "electron_affinity": 2.98}, "bottom": {"ionisation_energy": 8.73, "electron_affinity": 2.99}, "gap": 5.74}}, "the_crystal's_edges": {"r²SCAN+rVV10": {"top": {"ionisation_energy": 8.13, "electron_affinity": 3.58}, "bottom": {"ionisation_energy": 8.14, "electron_affinity": 3.58}, "gap": 4.55}, "one-shot HSE06": {"top": {"ionisation_energy": 8.87, "electron_affinity": 3.12}, "bottom": {"ionisation_energy": 8.88, "electron_affinity": 3.12}, "gap": 5.76}}, "change_in_the_crystal's_ionisation_energy_from_the_bare_film_as_the_faces'_mean": {"r²SCAN+rVV10": 1.1, "one-shot HSE06": 1.09, "methods_agree_on_the_sign": "yes"}}, "r²SCAN+rVV10_structure": {"about": "Coordinations are Hoppe's effective ones, with their weighted bond lengths. An anion's charge is Bader's, with its hydrogens'. A face's anions are those down to 1.2 Å under its outer layer of cations.", "space_group_within_0.05_A": "P2_1", "its_cut_leaves_two_like_faces": true, "the_crystal": {"coordination": 6.8, "bond_A": 2.125, "bader_charge_e": 2.65, "anions": ["4 O on 3 cations at 2.08 Å, -1.30 e", "4 O on 4 cations at 2.19 Å, -1.35 e"]}, "layers_of_cations_from_the_top": {"coordination": [5.7, 6.7, 6.7, 6.8, 6.8, 6.7, 6.7, 5.7], "bond_A": [2.129, 2.125, 2.126, 2.125, 2.125, 2.126, 2.125, 2.129], "bader_charge_e": [2.62, 2.65, 2.65, 2.65, 2.65, 2.65, 2.65, 2.62]}, "spacings_between_them_A": [1.863, 2.037, 1.975, 1.968, 1.975, 2.037, 1.863], "their_changes_from_the_crystal's_percent": [-5.4, 3.5, 0.3, 0.0, 0.3, 3.5, -5.4], "each_face's_anions_and_any_foreign_ones_inside": {"top": ["1 Cl on 1 cation at 2.39 Å, -0.67 e", "4 O on 3 cations at 2.09 Å, -1.30 e", "1 OH on 2 cations at 2.17 Å, -0.67 e"], "bottom": ["1 Cl on 1 cation at 2.39 Å, -0.67 e", "4 O on 3 cations at 2.09 Å, -1.30 e", "1 OH on 2 cations at 2.17 Å, -0.67 e"]}, "cell_A": [[5.183, 0.0, 0.0], [0.0, 6.693, 0.0], [0.0, 0.0, 33.1]], "fractional_positions": {"Cl": "0.9744 0.1648 0.7883; 0.4768 0.3511 0.2117", "H": "0.8053 0.7688 0.7654; 0.3059 0.7467 0.2346", "O": "0.8897 0.7926 0.7400; 0.7664 0.3818 0.7106; 0.2405 0.3281 0.7037; 0.1965 0.8893 0.6879; 0.6838 0.0542 0.6766; 0.7514 0.6458 0.6538; 0.2652 0.5778 0.6443; 0.3279 0.1514 0.6243; 0.8327 0.3223 0.6166; 0.7576 0.9029 0.5936; 0.2422 0.8338 0.5857; 0.1670 0.4147 0.5623; 0.6653 0.5799 0.5567; 0.7422 0.1634 0.5339; 0.2579 0.0927 0.5261; 0.3348 0.6756 0.5026; 0.8349 0.8397 0.4975; 0.7580 0.4227 0.4739; 0.2425 0.3519 0.4661; 0.1655 0.9354 0.4433; 0.6674 0.1006 0.4376; 0.7424 0.6816 0.4143; 0.2578 0.6126 0.4065; 0.3329 0.1932 0.3834; 0.8283 0.3641 0.3757; 0.7655 0.9377 0.3557; 0.2518 0.8696 0.3462; 0.1840 0.4613 0.3234; 0.6969 0.6261 0.3121; 0.7409 0.1874 0.2964; 0.2670 0.1337 0.2894; 0.3899 0.7229 0.2600", "Hf": "0.9725 0.1065 0.7171; 0.0301 0.5939 0.6973; 0.5410 0.3457 0.6600; 0.4598 0.8691 0.6418; 0.9591 0.6078 0.5969; 0.0407 0.1274 0.5819; 0.5408 0.8691 0.5382; 0.4592 0.3863 0.5213; 0.9594 0.1290 0.4787; 0.0409 0.6463 0.4618; 0.5411 0.3881 0.4181; 0.4593 0.9076 0.4032; 0.9603 0.6464 0.3582; 0.0413 0.1698 0.3400; 0.5306 0.9216 0.3027; 0.4730 0.4089 0.2829"}}, "run_times": ["a crystal's r²SCAN+rVV10 relaxation in VASP, with steps from PET-MAD (12 atoms): 473 s on 16 vCPUs (AMD EPYC).", "a search of the faces with the learned potential PET-MAD, 7 runs (48 to 52 atoms): 101 to 558 s each on 16 vCPUs (AMD EPYC).", "a film's r²SCAN+rVV10 relaxation in VASP, with steps from PET-MAD, 2 runs (48 to 52 atoms): 436 to 478 s each on 16 vCPUs (AMD EPYC).", "relaxations with the learned potential PET-MAD, 4 runs (48 to 52 atoms): 32 to 50 s each on 8 vCPUs (AMD EPYC).", "a film's single points in VASP, in r²SCAN+rVV10, r²SCAN, PBEsol and the LDA, with Bader's charges by critic2, 2 runs (48 to 52 atoms): 663 to 861 s each on 16 vCPUs (AMD EPYC).", "a film's one-shot HSE06 single point in VASP, after one in r²SCAN+rVV10, 2 runs (48 to 52 atoms): 652 to 968 s each on 16 vCPUs (AMD EPYC).", "a crystal's single points in VASP, in r²SCAN+rVV10, r²SCAN, PBEsol and the LDA, with Bader's charges by critic2 (12 atoms): 165 s on 8 vCPUs (Intel Xeon).", "a crystal's one-shot HSE06 single point in VASP, after one in r²SCAN+rVV10, 2 runs (12 atoms): 103 to 135 s each on 8 vCPUs (AMD EPYC, Intel Xeon).", "a crystal's single points in VASP, in r²SCAN+rVV10, r²SCAN, PBEsol and the LDA, with Bader's charges by critic2 (12 atoms): 176 s on 16 vCPUs (AMD EPYC).", "a film's HSE06 single point in VASP, after one in r²SCAN+rVV10 (48 atoms): 3,932 s on 32 vCPUs (AMD EPYC).", "a crystal's HSE06 single point in VASP, after one in r²SCAN+rVV10 (12 atoms): 998 s on 16 vCPUs (AMD EPYC).", "a molecule's r²SCAN+rVV10 relaxation in VASP, and its single points in the other functionals (2 atoms): 239 s on 16 vCPUs (AMD EPYC)."]}